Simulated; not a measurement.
{"material": "amorphous SiO₂/largely crystalline HfO₂ with an oxide layer of 75% Eu and 25% Ga", "family": "dipole layers between amorphous silica and largely crystalline hafnia", "design": {"dopant": "Ga", "codopant": "Eu", "share": 75}, "added_cations_1e14_per_cm2": {"Eu": 5.44, "Ga": 1.81}, "method": "Learned potentials made this structure. NEP89 quenched the two films, and PET-MAD relaxed them, and then, with every mass set to 25 u, melted the middle of the stack at 5000 K, held it at 3200 K for 4.5 ps, cooled it to 1400 K in 9 ps and then to 100 K, and relaxed it. r²SCAN in VASP at 420 eV (PAW, Γ point, dipole correction) then relaxed it for up to 12 steps, towards 0.12 eV/Å. Atoms tagged 0 stayed where the potentials put them, and those tagged 2 moved as one body. A threshold shift is the vacuum step of a blank, which is the same stack with a layer of HfO₂, less this stack's. The learned potential is poor for open 4f shells, so it melted Y in place of Eu, and only the DFT relaxation tells the two apart. There Eu is trivalent, with its 4f electrons held in the core, so their levels are left out of the gap. Our DFT code has no PAW file of Eu, Gd or Yb with 4f in the core, so VASP calculated these cells. The undoped ones are our DFT code's.", "check_against_measurements": "This method missed its check: for six elements, differences between mean shifts were 0.32 V off, where 0.25 was allowed and predicting no change gives 0.44. That supports a large change's direction, and not its size. The other quantities are unchecked. No measured shift was compared for Eu. No measured shift was compared for Ga.", "limits": "There is no silicon channel, gate metal or fixed charge, and the layer was put at the interface by hand. The potentials have no explicit long-range electrostatics. PET-MAD's energies favour large dipoles more than r²SCAN's do, so it probably exaggerates differences between layers. The slab's free faces can set its gap. The melt's height is fixed by an assumed volume for each oxide, which the added thickness mostly repeats.", "note": "This is one small glass. Its step scatters from glass to glass by 0.6 to 1.2 V, depending on the layer, so only the mean of many is a prediction. A state's shares are of its weight inside VASP's PAW spheres, and another division would give other shares.", "zero_of_the_shifts": "The blank only adds HfO₂ to HfO₂, which should shift nothing, yet its vacuum step lies 0.26 ± 0.05 V from that of the stack with no layer, for an unknown cause. So the zero of these shifts is unsure by about that much, and those from the blank were mostly more negative than the measured ones.", "threshold_shift_of_all_cells_V": {"mean": -0.338, "standard_error": 0.074, "cells": 128, "mean_from_the_stack_with_no_layer": -0.073}, "r2SCAN": {"vacuum_step_hafnia_less_silica_eV": -1.653, "slab_gap_eV": 3.548, "highest_filled_state_shares": {"O": 0.9, "Si": 0.0, "Hf": 0.07, "Ga": 0.0, "Eu": 0.03}, "lowest_empty_state_shares": {"O": 0.15, "Si": 0.0, "Hf": 0.84, "Ga": 0.0, "Eu": 0.0}, "threshold_shift_V": -0.022, "largest_force_left_eV_per_angstrom": 0.112, "dopants": {"Eu": {"effective_coordination_number": 5.65, "oxygen_bond_angstrom": 2.322, "share_of_its_oxygens_on_Si": 0.36, "share_of_its_oxygens_on_Hf": 0.64}, "Ga": {"effective_coordination_number": 3.81, "oxygen_bond_angstrom": 1.845, "share_of_its_oxygens_on_Si": 0.12, "share_of_its_oxygens_on_Hf": 0.62}}, "Si_O_Si_bridges": 43, "oxygens_on_one_Si": 11, "O_O_bonds": 0}, "structure_from_the_learned_potentials": {"cell_angstrom": [10.5, 10.5, 29.0], "elements": "O O O Si O O O Si Si Si O O O O Si O O O O O O O O O O Si Si O O O Si Si O Si O O Si O O O Si Si Si O Si O O Si O O O O O O O O Si O Si O O Si Si O Si O Si Si O Si O O O Hf O O Hf O O Hf O O O Hf O O Hf Hf Hf O O Hf Hf O O O Hf Hf O O O O O O O Hf O Hf Hf Hf O O O O O O O Hf O O Hf O O Hf O Hf O O O Hf Hf O Hf O O O O O O O O Hf Hf O O O O Ga Eu Eu Eu O O Ga O Eu O Eu O O O Eu O O", "tags": "10011101101011011000001010011010111000100000101001110010001011000011011122122111111212222111221121222212211112121222111122112111111121211222212111111111111111111111", "positions_angstrom": [[9.842, 7.956, 17.832], [8.244, 7.063, 5.131], [1.873, 1.411, 6.95], [4.144, 6.582, 14.241], [1.237, 6.324, 12.676], [2.414, 6.45, 10.214], [1.326, 9.439, 7.219], [7.568, 6.469, 11.047], [9.848, 2.532, 9.611], [7.905, 9.722, 8.426], [7.305, 2.55, 12.03], [9.821, 8.393, 6.409], [8.893, 6.851, 11.851], [1.747, 2.901, 12.75], [4.308, 3.884, 6.339], [2.558, 0.862, 11.577], [5.657, 3.447, 10.148], [9.495, 9.501, 8.756], [7.973, 9.884, 5.215], [5.726, 4.216, 5.616], [7.394, 2.097, 5.483], [3.8, 10.243, 7.444], [8.237, 7.416, 15.009], [7.485, 3.846, 7.532], [7.678, 6.029, 9.431], [7.238, 3.66, 5.92], [0.405, 1.994, 6.699], [0.769, 2.49, 10.382], [6.832, 5.183, 11.746], [1.698, 5.361, 7.686], [6.324, 9.375, 11.015], [2.68, 9.256, 8.067], [3.138, 3.53, 10.513], [3.119, 9.877, 11.05], [8.926, 1.439, 10.407], [7.784, 0.582, 7.545], [1.443, 4.853, 6.155], [3.001, 4.612, 5.645], [5.076, 3.507, 12.826], [8.394, 4.509, 5.141], [8.338, 4.94, 8.39], [3.43, 1.327, 7.34], [1.965, 6.646, 8.625], [0.536, 7.417, 8.682], [3.109, 5.028, 16.656], [4.382, 4.26, 7.943], [9.211, 4.019, 9.465], [0.031, 8.687, 7.812], [7.431, 8.528, 7.388], [2.493, 9.76, 9.576], [4.731, 9.762, 11.177], [7.268, 10.346, 11.935], [0.649, 3.451, 6.063], [0.347, 5.81, 5.352], [6.787, 9.81, 9.537], [4.195, 2.248, 6.252], [9.213, 5.822, 5.667], [9.158, 5.789, 7.294], [6.202, 3.705, 11.677], [9.852, 1.128, 5.819], [5.671, 6.523, 14.693], [2.126, 2.494, 11.242], [8.248, 0.815, 5.992], [3.086, 7.684, 8.006], [8.273, 8.459, 5.972], [10.147, 2.132, 8.095], [2.431, 6.972, 11.798], [4.271, 3.356, 9.332], [3.798, 1.894, 8.812], [8.194, 1.205, 11.868], [2.386, 8.648, 11.839], [6.55, 7.786, 11.165], [9.146, 1.154, 21.593], [5.222, 9.99, 22.294], [4.706, 7.125, 19.083], [3.948, 2.848, 23.492], [5.421, 6.311, 21.981], [2.38, 9.725, 20.03], [9.459, 7.963, 21.052], [2.184, 4.319, 19.778], [1.712, 6.45, 20.166], [6.952, 4.242, 17.902], [1.988, 2.363, 19.996], [2.842, 7.874, 23.238], [5.113, 10.076, 20.028], [1.054, 4.524, 21.799], [5.315, 2.778, 21.951], [7.776, 1.111, 23.13], [0.384, 6.52, 21.781], [7.842, 2.314, 19.594], [3.38, 4.087, 18.23], [6.73, 0.737, 19.404], [2.602, 4.527, 23.101], [3.402, 9.828, 23.687], [9.079, 4.002, 21.321], [7.082, 7.101, 20.888], [10.483, 2.722, 22.058], [3.401, 0.831, 19.6], [6.021, 8.259, 22.783], [6.87, 6.098, 23.479], [3.808, 4.431, 21.456], [6.336, 4.496, 21.574], [5.678, 9.274, 16.267], [8.736, 9.632, 23.092], [1.147, 8.469, 22.329], [0.072, 6.019, 17.322], [3.453, 1.275, 17.654], [4.854, 0.674, 16.057], [8.816, 3.75, 18.681], [7.997, 7.733, 22.653], [0.987, 10.378, 16.987], [9.144, 2.781, 23.611], [9.112, 5.807, 19.081], [1.471, 2.857, 23.664], [1.572, 6.282, 23.542], [1.126, 0.865, 22.123], [3.547, 7.807, 15.186], [8.14, 7.522, 19.183], [7.407, 3.586, 14.874], [2.18, 6.217, 17.38], [10.233, 9.961, 21.53], [3.875, 7.901, 21.58], [10.394, 10.331, 19.669], [5.26, 3.249, 17.878], [6.159, 0.168, 23.869], [4.849, 7.514, 17.103], [4.736, 2.842, 15.924], [0.307, 2.22, 15.091], [3.235, 8.702, 17.608], [2.99, 7.949, 19.546], [9.711, 10.128, 17.861], [4.732, 5.445, 16.862], [7.908, 4.424, 22.977], [6.232, 1.099, 14.674], [6.439, 1.05, 21.565], [3.046, 0.247, 15.052], [5.049, 2.381, 19.763], [6.669, 2.863, 23.46], [9.3, 6.157, 22.989], [3.825, 1.052, 21.616], [4.027, 6.139, 23.5], [2.138, 9.19, 15.808], [2.701, 1.247, 23.262], [9.529, 1.823, 17.572], [0.533, 4.168, 18.637], [0.76, 9.228, 14.342], [6.973, 7.351, 17.457], [7.441, 8.693, 15.999], [8.575, 1.764, 15.357], [9.961, 7.491, 13.654], [1.225, 2.174, 17.204], [1.971, 3.919, 16.206], [8.503, 10.159, 16.161], [5.79, 2.885, 14.362], [3.233, 5.346, 14.876], [1.271, 4.507, 14.222], [3.814, 6.648, 12.638], [7.285, 5.493, 15.879], [7.897, 9.621, 19.001], [0.255, 6.201, 15.305], [9.272, 1.086, 13.087], [0.984, 0.87, 13.617], [9.244, 4.613, 16.771], [6.152, 1.332, 17.574]]}, "structure_after_r2SCAN": {"cell_angstrom": [10.5, 10.5, 29.0], "elements": "O O O Si O O O Si Si Si O O O O Si O O O O O O O O O O Si Si O O O Si Si O Si O O Si O O O Si Si Si O Si O O Si O O O O O O O O Si O Si O O Si Si O Si O Si Si O Si O O O Hf O O Hf O O Hf O O O Hf O O Hf Hf Hf O O Hf Hf O O O Hf Hf O O O O O O O Hf O Hf Hf Hf O O O O O O O Hf O O Hf O O Hf O Hf O O O Hf Hf O Hf O O O O O O O O Hf Hf O O O O Ga Eu Eu Eu O O Ga O Eu O Eu O O O Eu O O", "tags": "10011101101011011000001010011010111000100000101001110010001011000011011122122111111212222111221121222212211112121222111122112111111121211222212111111111111111111111", "positions_angstrom": [[9.594, 8.086, 17.68], [8.244, 7.063, 5.131], [1.873, 1.411, 6.95], [3.851, 6.65, 14.213], [1.061, 6.474, 12.591], [2.38, 6.473, 10.208], [1.326, 9.439, 7.219], [7.446, 6.501, 10.938], [9.802, 2.535, 9.601], [7.905, 9.722, 8.426], [7.162, 2.566, 11.984], [9.821, 8.393, 6.409], [8.796, 6.947, 11.642], [1.759, 3.058, 12.696], [4.308, 3.884, 6.339], [2.548, 0.955, 11.528], [5.63, 3.478, 10.087], [9.495, 9.501, 8.756], [7.973, 9.884, 5.215], [5.726, 4.216, 5.616], [7.394, 2.097, 5.483], [3.8, 10.243, 7.444], [7.913, 7.595, 14.744], [7.485, 3.846, 7.532], [7.568, 6.013, 9.353], [7.238, 3.66, 5.92], [0.405, 1.994, 6.699], [0.684, 2.47, 10.438], [6.783, 5.218, 11.707], [1.698, 5.361, 7.686], [6.245, 9.392, 10.97], [2.68, 9.256, 8.067], [3.052, 3.606, 10.395], [3.07, 9.952, 11.027], [8.815, 1.469, 10.353], [7.784, 0.582, 7.545], [1.443, 4.853, 6.155], [3.001, 4.612, 5.645], [4.885, 3.614, 12.659], [8.394, 4.509, 5.141], [8.338, 4.94, 8.39], [3.43, 1.327, 7.34], [1.965, 6.646, 8.625], [0.536, 7.417, 8.682], [2.771, 5.234, 16.636], [4.382, 4.26, 7.943], [9.213, 4.045, 9.468], [0.031, 8.687, 7.812], [7.431, 8.528, 7.388], [2.451, 9.8, 9.555], [4.677, 9.83, 11.14], [7.199, 10.345, 11.902], [0.649, 3.451, 6.063], [0.347, 5.81, 5.352], [6.767, 9.824, 9.513], [4.195, 2.248, 6.252], [9.213, 5.822, 5.667], [9.158, 5.789, 7.294], [6.111, 3.758, 11.62], [9.852, 1.128, 5.819], [5.337, 6.727, 14.796], [2.099, 2.584, 11.206], [8.248, 0.815, 5.992], [3.086, 7.684, 8.006], [8.273, 8.459, 5.972], [10.147, 2.132, 8.095], [2.313, 7.048, 11.754], [4.242, 3.37, 9.303], [3.798, 1.894, 8.812], [8.07, 1.241, 11.808], [2.334, 8.722, 11.811], [6.4, 7.792, 11.081], [8.815, 1.262, 21.355], [4.891, 10.099, 22.055], [4.439, 7.251, 18.9], [3.617, 2.956, 23.253], [5.09, 6.42, 21.743], [2.064, 9.768, 19.765], [9.14, 8.081, 20.819], [1.883, 4.403, 19.651], [1.421, 6.525, 20.015], [6.679, 4.321, 17.707], [1.697, 2.441, 19.784], [2.511, 7.982, 22.999], [4.802, 10.205, 19.807], [0.723, 4.632, 21.56], [4.984, 2.886, 21.713], [7.445, 1.22, 22.891], [0.053, 6.628, 21.543], [7.524, 2.422, 19.405], [2.971, 4.12, 18.008], [6.416, 0.866, 19.19], [2.271, 4.635, 22.862], [3.072, 9.937, 23.448], [8.752, 4.112, 21.077], [6.779, 7.203, 20.66], [10.152, 2.83, 21.82], [3.082, 0.875, 19.395], [5.69, 8.368, 22.544], [6.539, 6.207, 23.24], [3.477, 4.539, 21.217], [6.005, 4.605, 21.336], [5.393, 9.406, 16.064], [8.405, 9.74, 22.853], [0.816, 8.577, 22.09], [-0.166, 6.066, 17.179], [3.181, 1.377, 17.474], [4.568, 0.774, 15.912], [8.513, 3.848, 18.538], [7.666, 7.841, 22.414], [0.695, 10.514, 16.81], [8.813, 2.889, 23.372], [8.791, 5.936, 18.81], [1.14, 2.965, 23.425], [1.241, 6.391, 23.304], [0.795, 0.973, 21.884], [3.165, 7.877, 15.053], [7.875, 7.672, 18.99], [7.101, 3.728, 14.679], [1.969, 6.511, 17.421], [9.902, 10.07, 21.291], [3.544, 8.009, 21.341], [10.099, 10.482, 19.462], [4.943, 3.394, 17.692], [5.828, 0.276, 23.63], [4.621, 7.638, 16.916], [4.371, 2.966, 15.763], [0.14, 2.46, 14.941], [3.065, 8.904, 17.409], [2.675, 7.995, 19.256], [9.432, 10.23, 17.67], [4.42, 5.537, 16.854], [7.577, 4.533, 22.738], [5.906, 1.21, 14.521], [6.108, 1.158, 21.326], [2.794, 0.349, 14.907], [4.739, 2.509, 19.55], [6.338, 2.972, 23.221], [8.969, 6.265, 22.75], [3.494, 1.16, 21.377], [3.696, 6.248, 23.262], [1.875, 9.319, 15.696], [2.37, 1.356, 23.023], [9.258, 1.934, 17.424], [0.186, 4.259, 18.616], [0.56, 9.387, 14.205], [6.711, 7.525, 17.278], [7.146, 8.853, 15.77], [8.359, 1.953, 15.231], [9.728, 7.733, 13.489], [0.978, 2.378, 17.116], [1.344, 4.438, 16.266], [8.231, 10.293, 15.984], [5.471, 2.994, 14.247], [2.966, 5.396, 14.858], [0.925, 4.644, 14.107], [3.66, 6.647, 12.605], [7.12, 5.63, 15.741], [7.605, 9.763, 18.818], [-0.078, 6.453, 15.21], [9.132, 1.173, 13.027], [0.882, 1.007, 13.503], [9.042, 4.63, 16.599], [5.864, 1.492, 17.373]]}, "run_times": ["melt and quench of 2 cells with the learned potential PET-MAD, 64 runs (164 atoms): 2,820 to 4,438 s each on 4 vCPUs (AMD EPYC, Intel Xeon).", "r²SCAN relaxation in VASP, 128 runs (164 atoms): 998 to 4,667 s each on 16 vCPUs (AMD EPYC, Intel Xeon).", "HSE06 single point in VASP, 4 runs (164 atoms): 1,735 to 1,908 s each on 16 vCPUs (AMD EPYC, Intel Xeon)."]}